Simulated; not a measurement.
{"material": "amorphous SiO₂/largely crystalline HfO₂ with an oxide layer of 50% Be and 50% Tm", "family": "dipole layers between amorphous silica and largely crystalline hafnia", "design": {"dopant": "Be", "codopant": "Tm", "share": 50}, "added_cations_1e14_per_cm2": {"Be": 3.63, "Tm": 3.63}, "method": "Learned potentials made this structure. NEP89 quenched the two films, and PET-MAD relaxed them, and then, with every mass set to 25 u, melted the middle of the stack at 5000 K, held it at 3200 K for 4.5 ps, cooled it to 1400 K in 9 ps and then to 100 K, and relaxed it. r²SCAN in our DFT code at 500 eV (PAW, Γ point, dipole correction) then relaxed it for up to 12 steps, towards 0.12 eV/Å. Atoms tagged 0 stayed where the potentials put them, and those tagged 2 moved as one body. The undoped stacks' and crystalline oxides' values were calculated beforehand in our DFT code, with the same PAW files. A threshold shift is the vacuum step of a blank, which is the same stack with a layer of HfO₂, less this stack's. The learned potential is poor for open 4f shells, so it melted Lu in place of Tm, and only the DFT relaxation tells the two apart. There Tm is trivalent, with its 4f electrons held in the core, so their levels are left out of the gap.", "check_against_measurements": "This method missed its check: for six elements, differences between mean shifts were 0.32 V off, where 0.25 was allowed and predicting no change gives 0.44. That supports a large change's direction, and not its size. The other quantities are unchecked. No measured shift was compared for Be. No measured shift was compared for Tm.", "limits": "There is no silicon channel, gate metal or fixed charge, and the layer was put at the interface by hand. The potentials have no explicit long-range electrostatics. PET-MAD's energies favour large dipoles more than r²SCAN's do, so it probably exaggerates differences between layers. The slab's free faces can set its gap. The melt's height is fixed by an assumed volume for each oxide, which the added thickness mostly repeats.", "note": "This is one small glass. Its step scatters from glass to glass by 0.6 to 1.2 V, depending on the layer, so only the mean of many is a prediction. A state's shares are as our DFT code divides it among the atoms, and another division would give other shares.", "caution": "Some of these results are doubtful; see the notes after them.", "zero_of_the_shifts": "The blank only adds HfO₂ to HfO₂, which should shift nothing, yet its vacuum step lies 0.26 ± 0.05 V from that of the stack with no layer, for an unknown cause. So the zero of these shifts is unsure by about that much, and those from the blank were mostly more negative than the measured ones. This layer's mean shift is negative from the blank and positive from the stack with no layer, so the calculation doesn't show which way it moves a threshold.", "threshold_shift_of_all_cells_V": {"mean": -0.06, "standard_error": 0.083, "cells": 127, "mean_from_the_stack_with_no_layer": 0.203}, "r2SCAN": {"vacuum_step_hafnia_less_silica_eV": -1.455, "slab_gap_eV": 3.98, "highest_filled_state_shares": {"Si": 0.01, "O": 0.95, "Hf": 0.02, "Be": 0.01, "Tm": 0.02}, "lowest_empty_state_shares": {"Si": 0.0, "O": 0.4, "Hf": 0.6, "Be": 0.0, "Tm": 0.0}, "threshold_shift_V": -0.071, "largest_force_left_eV_per_angstrom": 0.109, "dopants": {"Be": {"effective_coordination_number": 2.97, "oxygen_bond_angstrom": 1.586, "share_of_its_oxygens_on_Si": 0.55, "share_of_its_oxygens_on_Hf": 0.55}, "Tm": {"effective_coordination_number": 4.2, "oxygen_bond_angstrom": 2.161, "share_of_its_oxygens_on_Si": 0.53, "share_of_its_oxygens_on_Hf": 0.53}}, "Si_O_Si_bridges": 39, "oxygens_on_one_Si": 18, "O_O_bonds": 0}, "structure_from_the_learned_potentials": {"cell_angstrom": [10.5, 10.5, 29.0], "elements": "Si Si O O Si O Si O Si Si O O O O O O Si O O Si O O Si O O O O O Si O O O O Si O O Si Si O O Si O Si Si O O Si Si O O O O O O Si O O O O O O O Si O O Si O Si Si O O Si O O O Hf Hf O Hf Hf O Hf Hf O O O O O O Hf O O O O O O O O O Hf Hf O O O Hf Hf O O O Hf O O O O Hf O Hf O O Hf Hf O Hf Hf Hf Hf O O O O O Hf O Hf O O O O O Hf O O O Hf Be O O O Tm Be O Be O Be O O O O Tm O Tm Tm", "tags": "101011110001111000100001101100000001100111100011101010011100011000010001112212221112122122111221222121121112122221211122121121211122221121211122111111111111111111", "positions_angstrom": [[8.921, 2.965, 11.908], [3.743, 7.962, 6.509], [4.301, 8.978, 15.082], [6.683, 7.696, 8.404], [7.749, 7.092, 11.792], [1.133, 7.724, 9.873], [6.084, 9.43, 12.103], [2.716, 5.617, 9.566], [7.82, 4.75, 7.562], [2.595, 2.684, 7.839], [5.491, 1.182, 6.676], [10.262, 10.021, 13.294], [2.853, 3.96, 13.47], [6.243, 0.37, 12.991], [6.204, 9.76, 10.521], [7.615, 5.301, 9.081], [2.109, 6.927, 8.819], [10.08, 1.79, 8.675], [6.436, 6.78, 10.844], [6.416, 6.373, 9.289], [4.412, 10.348, 8.638], [3.906, 3.559, 8.158], [4.159, 0.345, 7.101], [7.41, 8.582, 12.486], [4.626, 8.866, 12.425], [9.396, 4.462, 7.399], [3.714, 1.072, 13.667], [4.52, 1.083, 11.09], [6.806, 7.455, 6.793], [1.114, 6.364, 7.687], [6.284, 1.548, 9.172], [2.072, 2.208, 9.275], [2.573, 7.153, 5.657], [4.028, 4.717, 9.279], [5.128, 5.672, 8.626], [10.183, 3.18, 10.816], [10.036, 8.132, 9.959], [6.64, 1.864, 7.607], [7.368, 5.939, 6.537], [2.242, 2.484, 15.851], [10.126, 0.152, 11.806], [7.826, 6.053, 12.957], [7.162, 9.201, 18.772], [9.496, 8.738, 6.865], [3.752, 9.564, 6.209], [1.523, 3.654, 7.165], [4.883, 1.366, 12.672], [0.56, 2.089, 9.955], [4.564, 4.195, 10.782], [0.493, 5.216, 5.469], [4.362, 6.681, 13.79], [6.892, 3.44, 7.33], [9.176, 3.545, 13.382], [9.544, 8.254, 8.426], [1.056, 6.641, 6.095], [9.096, 7.141, 10.85], [9.771, 9.542, 10.699], [0.836, 0.939, 11.081], [3.296, 7.754, 8.074], [2.926, 1.389, 6.948], [8.011, 1.134, 7.209], [6.614, 0.102, 18.204], [2.842, 3.852, 15.087], [10.473, 7.84, 5.912], [5.292, 7.533, 6.177], [9.605, 1.288, 7.181], [10.063, 10.273, 6.799], [5.322, 0.429, 9.842], [0.107, 3.94, 6.461], [7.954, 8.522, 6.322], [10.096, 2.412, 6.073], [3.829, 8.196, 13.726], [2.517, 7.388, 17.97], [8.556, 9.391, 19.617], [1.956, 3.942, 21.714], [8.676, 0.441, 23.095], [7.06, 2.203, 17.651], [4.675, 7.447, 21.52], [3.429, 0.443, 23.105], [6.09, 2.193, 21.995], [2.211, 8.331, 13.544], [1.726, 9.258, 18.025], [1.832, 2.19, 18.043], [9.927, 3.945, 21.509], [3.24, 2.108, 19.593], [9.926, 0.444, 21.513], [4.725, 2.196, 23.471], [0.625, 9.181, 19.849], [4.675, 0.447, 21.517], [0.843, 5.693, 21.995], [0.548, 2.258, 19.86], [5.766, 4.011, 17.784], [8.546, 2.035, 19.162], [9.924, 7.444, 21.51], [1.956, 7.445, 21.715], [0.573, 3.896, 17.87], [9.974, 2.196, 23.469], [7.534, 9.194, 23.519], [7.533, 5.689, 23.524], [4.266, 7.354, 19.336], [6.09, 9.193, 21.997], [7.773, 1.638, 15.938], [4.47, 3.899, 15.499], [2.283, 2.194, 23.53], [9.722, 7.487, 19.421], [9.82, 0.567, 19.482], [8.24, 4.02, 17.751], [2.284, 9.194, 23.53], [7.739, 8.008, 17.766], [3.428, 7.443, 23.107], [7.205, 0.443, 21.704], [4.675, 3.951, 21.52], [1.955, 0.443, 21.717], [3.497, 9.274, 19.34], [0.842, 2.193, 21.999], [5.816, 2.225, 19.829], [6.993, 5.722, 17.967], [5.83, 5.638, 19.854], [9.974, 9.19, 23.47], [8.679, 7.44, 23.096], [9.608, 3.984, 19.253], [7.532, 2.191, 23.518], [4.518, 0.625, 19.122], [0.507, 8.536, 14.574], [0.842, 9.192, 21.998], [1.98, 5.448, 17.941], [7.206, 3.943, 21.705], [2.361, 5.236, 15.902], [3.246, 5.575, 19.594], [2.953, 0.44, 17.688], [7.202, 7.441, 21.711], [3.428, 3.943, 23.106], [9.974, 5.691, 23.466], [8.678, 3.941, 23.094], [0.526, 5.828, 19.632], [0.455, 0.575, 17.885], [4.725, 5.694, 23.481], [5.182, 6.808, 17.63], [2.282, 5.694, 23.526], [4.538, 3.914, 19.487], [10.325, 8.062, 17.604], [8.524, 5.875, 19.365], [4.727, 9.196, 23.476], [6.088, 5.691, 22.003], [9.022, 8.452, 16.78], [5.004, 1.746, 17.232], [9.059, 9.298, 15.535], [8.923, 1.248, 12.143], [4.961, 6.021, 15.596], [4.6, 3.252, 16.902], [1.607, 9.46, 15.981], [3.945, 3.879, 12.434], [7.097, 5.764, 15.928], [6.018, 3.545, 11.409], [5.979, 8.757, 19.78], [7.493, 3.357, 11.276], [3.252, 3.801, 17.85], [5.256, 2.962, 12.681], [3.328, 0.3, 15.529], [10.21, 6.788, 14.802], [8.782, 5.296, 14.547], [8.29, 0.39, 14.381]]}, "structure_after_r2SCAN": {"cell_angstrom": [10.5, 10.5, 29.0], "elements": "Si Si O O Si O Si O Si Si O O O O O O Si O O Si O O Si O O O O O Si O O O O Si O O Si Si O O Si O Si Si O O Si Si O O O O O O Si O O O O O O O Si O O Si O Si Si O O Si O O O Hf Hf O Hf Hf O Hf Hf O O O O O O Hf O O O O O O O O O Hf Hf O O O Hf Hf O O O Hf O O O O Hf O Hf O O Hf Hf O Hf Hf Hf Hf O O O O O Hf O Hf O O O O O Hf O O O Hf Be O O O Tm Be O Be O Be O O O O Tm O Tm Tm", "tags": "101011110001111000100001101100000001100111100011101010011100011000010001112212221112122122111221222121121112122221211122121121211122221121211122111111111111111111", "positions_angstrom": [[8.966, 2.819, 11.836], [3.743, 7.962, 6.509], [4.517, 8.342, 14.812], [6.683, 7.696, 8.404], [7.84, 7.007, 11.756], [1.16, 7.733, 9.871], [6.183, 9.311, 11.966], [2.718, 5.614, 9.567], [7.82, 4.75, 7.562], [2.595, 2.684, 7.839], [5.491, 1.182, 6.676], [10.444, 9.846, 13.135], [2.862, 3.638, 13.239], [6.304, 0.222, 12.882], [6.333, 9.721, 10.411], [7.615, 5.301, 9.081], [2.109, 6.927, 8.819], [10.08, 1.79, 8.675], [6.489, 6.782, 10.841], [6.416, 6.373, 9.289], [4.412, 10.348, 8.638], [3.906, 3.559, 8.158], [4.159, 0.345, 7.101], [7.529, 8.522, 12.45], [4.762, 8.631, 12.204], [9.396, 4.462, 7.399], [3.865, 0.868, 13.618], [4.543, 0.951, 11.053], [6.806, 7.455, 6.793], [1.114, 6.364, 7.687], [6.284, 1.548, 9.172], [2.072, 2.208, 9.275], [2.573, 7.153, 5.657], [4.028, 4.717, 9.279], [5.128, 5.672, 8.626], [10.24, 3.113, 10.812], [10.064, 8.096, 9.928], [6.64, 1.864, 7.607], [7.368, 5.939, 6.537], [2.407, 2.113, 15.616], [10.232, 0.06, 11.706], [7.932, 5.938, 12.883], [7.379, 8.779, 18.412], [9.496, 8.738, 6.865], [3.752, 9.564, 6.209], [1.523, 3.654, 7.165], [4.975, 1.259, 12.598], [0.591, 2.047, 9.931], [4.62, 4.143, 10.732], [0.493, 5.216, 5.469], [4.441, 6.221, 13.305], [6.892, 3.44, 7.33], [9.25, 3.337, 13.31], [9.544, 8.254, 8.426], [1.056, 6.641, 6.095], [9.18, 7.071, 10.823], [9.754, 9.515, 10.604], [0.924, 0.855, 10.993], [3.296, 7.754, 8.074], [2.926, 1.389, 6.948], [8.011, 1.134, 7.209], [6.786, -0.331, 17.854], [2.958, 3.5, 14.844], [10.473, 7.84, 5.912], [5.292, 7.533, 6.177], [9.605, 1.288, 7.181], [10.063, 10.273, 6.799], [5.376, 0.375, 9.804], [0.107, 3.94, 6.461], [7.954, 8.522, 6.322], [10.096, 2.412, 6.073], [3.962, 7.758, 13.362], [2.758, 6.978, 17.68], [8.766, 8.993, 19.261], [2.209, 3.511, 21.366], [8.929, 0.01, 22.747], [7.235, 1.82, 17.359], [4.928, 7.016, 21.172], [3.682, 0.012, 22.757], [6.343, 1.762, 21.647], [2.363, 7.999, 13.214], [1.954, 8.829, 17.748], [2.04, 1.777, 17.694], [10.18, 3.515, 21.161], [3.478, 1.71, 19.274], [10.179, 0.013, 21.165], [4.978, 1.766, 23.123], [0.839, 8.765, 19.528], [4.928, 0.016, 21.169], [1.096, 5.262, 21.647], [0.776, 1.825, 19.523], [5.955, 3.589, 17.452], [8.773, 1.627, 18.811], [10.177, 7.014, 21.162], [2.208, 7.014, 21.367], [0.762, 3.487, 17.56], [10.226, 1.765, 23.121], [7.786, 8.763, 23.171], [7.786, 5.258, 23.176], [4.477, 6.94, 19.036], [6.343, 8.762, 21.649], [7.918, 1.254, 15.655], [4.592, 3.619, 15.204], [2.536, 1.763, 23.182], [9.916, 7.069, 19.096], [10.043, 0.156, 19.137], [8.437, 3.623, 17.4], [2.537, 8.763, 23.182], [7.98, 7.581, 17.425], [3.681, 7.013, 22.759], [7.458, 0.012, 21.356], [4.928, 3.52, 21.172], [2.208, 0.013, 21.369], [3.717, 8.86, 19.078], [1.096, 1.762, 21.651], [6.059, 1.799, 19.471], [7.169, 5.311, 17.667], [6.059, 5.208, 19.524], [10.228, 8.759, 23.122], [8.932, 7.009, 22.748], [9.81, 3.561, 18.914], [7.785, 1.76, 23.17], [4.73, 0.206, 18.839], [0.717, 8.292, 14.329], [1.095, 8.762, 21.65], [2.17, 5.05, 17.674], [7.458, 3.513, 21.357], [2.46, 4.879, 15.65], [3.469, 5.157, 19.31], [3.169, 0.012, 17.436], [7.455, 7.01, 21.363], [3.681, 3.512, 22.758], [10.227, 5.26, 23.118], [8.931, 3.51, 22.746], [0.742, 5.416, 19.323], [0.674, 0.148, 17.548], [4.978, 5.263, 23.133], [5.392, 6.434, 17.34], [2.535, 5.263, 23.178], [4.734, 3.496, 19.15], [10.581, 7.63, 17.305], [8.742, 5.452, 19.029], [4.98, 8.765, 23.128], [6.341, 5.26, 21.654], [9.289, 7.991, 16.456], [5.17, 1.335, 16.836], [9.3, 8.987, 15.325], [9.0, 1.103, 12.059], [5.088, 5.803, 15.252], [4.783, 2.877, 16.55], [1.918, 9.064, 15.707], [4.028, 3.794, 12.293], [7.191, 5.436, 15.647], [6.092, 3.44, 11.316], [6.226, 8.307, 19.441], [7.561, 3.228, 11.181], [3.446, 3.412, 17.541], [5.349, 2.843, 12.576], [3.749, -0.18, 15.36], [10.388, 6.579, 14.642], [8.942, 5.071, 14.42], [8.415, -0.018, 14.133]]}, "notes_on_the_results": {"known_limit": "Where our DFT code holds a lanthanide's 4f shell in the core, it uses pslibrary's PAW files with an added f projector. That projector was set by agreement with VASP, so a repeat in VASP isn't wholly independent. "}, "run_times": ["melt and quench of 2 cells with the learned potential PET-MAD, 64 runs (162 atoms): 2,083 to 5,245 s each on 4 vCPUs (AMD EPYC, Intel Xeon).", "r²SCAN relaxation in our DFT code, 128 runs (162 atoms): 116 to 1,040 s each on 16 vCPUs (AMD EPYC, Intel Xeon).", "HSE06 single point in our DFT code, 4 runs (162 atoms): 441 to 1,067 s each on 16 vCPUs (AMD EPYC, Intel Xeon)."]}